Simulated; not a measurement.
{"formula": "Fe2Ru4GaAl", "space_group": "P4/mmm", "property": "orbital make-up of the electronic states", "method": {"name": "r²SCAN, with Löwdin's projections of the states", "program": "our DFT code", "known_error": "In our tests on 61 crystals, our DFT code and VASP agreed within 0.05 eV on a centre and 1 point on a share nine times in ten, but another choice of orbitals often changes a share by 10 to 60% of itself, and typically moves a centre by 0.1 eV, or by 0.3 for an early metal's d and 0.7 for a metal's p."}, "notes": ["Our DFT code projects the states on free atoms' orbitals, made orthogonal by Löwdin's method, and our own script averages over energy, so counts and shares are approximate.", "A shell's centre is the mean energy of the middle 80% of its filled states, over all its element's atoms, and its marks are the means around their 10% and 90% points. Its count includes its share of the bonds, so a formally empty shell has one too.", "Energies are from the Fermi level, and states are counted down to −12 eV, or −17 for Ga 4s, Ga 4p and Al 3p. A shell may have gaps between its marks, so its centre is a mean and needn't be a level. Weight in a distant band can pull a mark far out, and the centre too.", "Densities of states are of both spins, and are converged to about 5%, except beside narrow peaks and in dips. Those at the Fermi level are averaged over about 0.1 eV, so beside a steep edge they take in its tail.", "The rest of the states lies in shells that aren't named, such as most elements' outer s, or in no orbital, as between the atoms. Most metals' empty p shells aren't projected on, so their neighbours' counts and shares take in part of that weight.", "The remaining notes are on the crystal's structure and ground state.", "r²SCAN can give a metal moments that are too large, or that the real one lacks, and can choose the wrong order."], "caution": "The crystal's structure or ground state is in some doubt; see the notes after the results.", "values": {"filled_shells": {"Fe 3d": {"electrons_per_atom": 6.4, "centre_eV": -3.63, "lower_mark_eV": -5.2, "upper_mark_eV": -1.6}, "Ru 4d": {"electrons_per_atom": 7.5, "centre_eV": -2.55, "lower_mark_eV": -5.1, "upper_mark_eV": -0.6}, "Ga 4s": {"electrons_per_atom": 1.1, "centre_eV": -7.4, "lower_mark_eV": -9.0, "upper_mark_eV": -2.5}, "Ga 4p": {"electrons_per_atom": 2.3, "centre_eV": -3.8, "lower_mark_eV": -6.1, "upper_mark_eV": -1.3}, "Al 3p": {"electrons_per_atom": 2.2, "centre_eV": -3.69, "lower_mark_eV": -6.0, "upper_mark_eV": -1.3}}, "states_at_the_fermi_level_per_eV_per_atom": 0.62, "mean_states_per_eV_per_atom_in_ranges_from_the_fermi_level": {"−1.5 to 0 eV": 0.85, "−0.3 to 0 eV": 0.61, "0 to 0.3 eV": 0.48, "0 to 1.5 eV": 0.79}, "shares_at_the_fermi_level_percent": {"Ru 4d": 77, "Fe 3d": 13, "Ga 4p": 2, "Al 3p": 2, "Ga 4s": 1, "the rest": 5}, "states_at_the_fermi_level_per_eV_per_atom_of_its_element": {"Fe 3d": 0.31, "Ru 4d": 0.95, "Ga 4s": 0.03, "Ga 4p": 0.12, "Al 3p": 0.12}}, "structure": {"cell": {"a": 4.204, "c": 5.948}, "sites": [["Fe", "1a", 0, 0, 0], ["Fe", "1d", 0.5, 0.5, 0.5], ["Ru", "4i", 0, 0.5, 0.249], ["Ga", "1b", 0, 0, 0.5], ["Al", "1c", 0.5, 0.5, 0]], "relaxed_in": "r²SCAN", "starting_structure": "a calculated one from the Open Quantum Materials Database"}, "ground_state": {"method": "r²SCAN", "program": "our DFT code", "energy_above_hull_meV_per_atom": 0, "magnetic_order": "antiferromagnetic"}, "notes_on_the_results": {"notes": ["Within 1.5 eV of the Fermi level the density of states, per eV and atom and averaged over about 0.1 eV, is highest (1.60) at +1.25 eV. Within 1.5 eV of the Fermi level it is lowest (0.44) at +0.25 eV.", "The remaining notes are on the crystal's structure and ground state.", "In its magnetic order, a distortion strains the crystal by up to 0.2%, which is averaged out in the structure that is given."]}, "run_times": {"this_property": ["Our DFT code, r²SCAN single point with density of states (16 atoms, 225 k-points, 1,600-point k-mesh for the density of states, spin-polarised): 77 s on 16 vCPUs (AMD EPYC)."]}}